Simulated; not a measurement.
{"material": "amorphous Ge₄₄Nb₃₂Si₂₄ oxide", "nominal_atomic_percent": {"Ge": 13.92, "Nb": 10.13, "O": 68.35, "Si": 7.59}, "how_its_cells_were_made": "The learned potential PET-MAD-S 1.6 cooled 6 melts of about 99 atoms (starting temperature 3400 to 4200 K) at 75 to 93 K/ps, with its pressure corrected to DFT's, to 45% of their starting temperature, and then to 300 K in a few ps. VASP, in r²SCAN+rVV10 without spin, then relaxed each glass's atoms and volume at 0 K. Springs kept the hot anions from pairing. So fast a quench leaves more disorder than a real glass has, and the composition may really crystallise or unmix.", "cell": "Number 6 of 6. One cell's values scatter about the glass's.", "atoms_in_the_cell": {"Ge": 14, "Nb": 10, "O": 67, "Si": 7}, "structure": {"method": "A learned potential's quench, last relaxed in r²SCAN+rVV10 by our DFT code.", "cubic_cell_side_angstrom": 11.63, "positions_angstrom": {"Ge": [[7.68, 6.93, 8.23], [7.23, 1.56, 8.54], [0.5, 6.16, 10.54], [11.07, 0.61, 9.45], [9.99, 6.98, 6.25], [2.79, 9.53, 0.43], [8.05, 8.07, 4.1], [7.52, 8.76, 10.65], [1.06, 11.48, 4.44], [11.62, 3.22, 11.54], [10.42, 2.16, 4.37], [3.55, 11.49, 2.65], [3.02, 3.78, 11.62], [8.43, 11.59, 10.88]], "Nb": [[4.05, 2.21, 8.99], [0.4, 5.35, 4.18], [6.19, 5.61, 2.7], [4.82, 6.81, 0.34], [3.59, 10.03, 6.49], [6.11, 10.72, 4.51], [9.5, 4.79, 2.09], [4.91, 6.43, 6.29], [7.75, 0.71, 2.53], [2.22, 4.65, 8.1]], "O": [[1.8, 8.86, 1.68], [4.29, 1.41, 2.89], [6.71, 10.74, 2.62], [1.87, 10.2, 10.75], [8.08, 8.39, 9.06], [1.84, 0.01, 2.9], [7.09, 5.61, 9.21], [8.64, 6.81, 5.14], [3.19, 5.75, 6.86], [9.89, 11.19, 5.95], [4.72, 7.0, 2.14], [5.43, 6.09, 4.59], [1.74, 4.32, 4.41], [1.21, 6.45, 0.5], [10.68, 3.78, 3.79], [6.25, 5.48, 0.86], [7.39, 7.23, 2.77], [7.13, 10.46, 10.63], [11.59, 1.7, 10.7], [4.28, 2.71, 0.58], [9.43, 1.33, 3.19], [9.95, 11.09, 10.16], [10.34, 3.36, 1.09], [3.68, 8.23, 11.38], [10.43, 8.67, 6.29], [7.84, 4.52, 2.88], [11.43, 6.11, 5.84], [9.33, 6.02, 0.64], [6.22, 7.73, 11.04], [8.0, 0.51, 7.39], [8.83, 8.62, 0.15], [6.57, 2.0, 1.84], [3.65, 5.38, 11.55], [3.08, 10.16, 8.3], [5.64, 4.86, 7.15], [1.68, 6.13, 9.28], [3.31, 2.89, 7.52], [5.54, 1.15, 8.48], [9.23, 9.38, 4.0], [1.2, 6.76, 3.12], [7.47, 3.21, 8.07], [5.11, 3.97, 2.81], [8.63, 0.22, 0.94], [0.81, 11.41, 8.76], [0.3, 1.37, 4.76], [7.14, 0.62, 4.5], [6.35, 7.37, 7.16], [0.02, 10.1, 4.35], [10.8, 7.31, 10.5], [2.68, 3.48, 9.91], [3.93, 8.27, 6.14], [3.81, 10.8, 1.08], [10.98, 8.0, 1.44], [10.4, 6.03, 3.02], [6.78, 9.03, 4.89], [0.77, 4.1, 7.45], [11.45, 4.54, 10.43], [1.52, 3.4, 0.8], [3.1, 0.72, 9.74], [7.9, 1.46, 10.15], [5.19, 10.89, 6.3], [2.21, 11.05, 5.7], [5.3, 3.64, 9.49], [9.46, 2.16, 5.81], [4.28, 10.49, 3.9], [10.39, 1.33, 8.03], [9.26, 6.37, 7.69]], "Si": [[5.04, 2.57, 2.03], [2.23, 11.03, 9.42], [0.88, 7.51, 1.72], [9.46, 0.87, 6.79], [9.97, 7.49, 0.28], [6.38, 4.34, 8.49], [10.28, 9.83, 5.17]]}}, "density": {"method": "The volume that VASP's r²SCAN+rVV10 gave after the learned potential's quench.", "known_error": "It was 4% from the measured density (root mean square) in 45 oxide glasses and dense films.", "g_per_cm3": 3.39}, "thermal_conductivity": {"method": "Calculated by the harmonic theory of Allen and Feldman, in r²SCAN+rVV10 without spin, by our plane-wave PAW DFT code. That relaxed the cell's atoms again at its volume, to 0.003 eV/Å, and found its force constants by perturbation theory, at 500 eV and Γ. They were interpolated to 4×4×4 wavevectors, with the long-ranged forces of the Born charges. A mode's diffusivity sums its couplings to the others by the heat flux, and we gave that sum's delta function a Gaussian's standard deviation of 1.2 meV, which is four spacings of the lower half of the modes. The modes have Bose–Einstein statistics, and the structure is frozen at every temperature. Anharmonicity, the long free paths of sound waves, any electrons' heat and a film's interfaces are left out.", "known_error": "It usually reads low, and it failed its check on films. For about 55 bulk oxide glasses at room temperature, it gave a median 0.8 of the measured value, and 0.65 to 1.1 for eight in ten. About a quarter of those were measured as diffusivities, which we multiplied by our own heat capacities. For 19 oxide and nitride films the median was 0.8 too, but that range was 0.5 to 1.6, and it predicted the changes between one laboratory's films no better than assuming none. In–Zn and In–Ga–Zn oxides read 0.45 to 0.75, and no oxide of Hf or Zr could be checked. Other temperatures are nearly unchecked, and the cold values can be much lower still, as Si₃N₄'s was at 100 K.", "cautions": ["Some of these results are doubtful; see the notes after them."], "at_300_k_w_per_m_k": 0.567, "along_x_y_and_z_at_300_k_w_per_m_k": [0.594, 0.573, 0.533], "by_temperature_w_per_m_k": {"100 K": 0.354, "150 K": 0.443, "200 K": 0.498, "250 K": 0.537, "300 K": 0.567, "400 K": 0.607, "500 K": 0.632, "600 K": 0.649}, "notes_on_the_results": {"cautions": ["In this cell, some interpolated modes away from Γ are imaginary, and are left out."]}}, "dielectric_response": {"method": "Perturbation theory in r²SCAN+rVV10 by our DFT code, on a shifted 2×2×2 mesh, with the ions' part from the harmonic modes at Γ. One soft mode can dominate that part in a cell.", "known_error": "These weren't themselves checked against measurements. In 356 oxide cells both constants were a median 2% above those of a method in VASP, whose static constant erred by about 25% against measured oxides. That one was 1.6 to 1.8 times too high for five of nine films with much La or Zr, and only 0.4 to 0.6 of the four highest measured constants, those of Nb₂O₅, SrTa₂O₆, LaLuO₃ and a bismuth borate.", "electronic_dielectric_constant": 2.85, "static_dielectric_constant": 7.0, "mean_born_charges_e": {"Ge": 3.5, "Nb": 4.88, "O": -1.82, "Si": 3.49}}, "run_times": ["r²SCAN+rVV10 relaxation, perturbation theory with a field and Allen–Feldman sums in our DFT code (98 atoms): 634 s on 16 vCPUs (AMD EPYC)."]}